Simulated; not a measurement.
{"step": "Ir(Me-amd)(CO)2* → Ir(CH3NC(CH3)NCH2)(CO)2* + H*", "covered_by": "CN*, 10 in the cell, or 6.2 a nm²", "abbreviations": {"Me-amd": "N,N'-dimethylacetamidinate, C4H9N2"}, "face": "Ir(111)", "about": "Part of a network of reactions for the thermal atomic layer deposition of Ir on itself. The slab was cut from the crystal at rev-vdW-DF2's lattice (a = 3.859 Å), and is 11.1 Å thick, with its lowest 67% of atoms held. In rev-vdW-DF2's tests of this slab with Cl, CO and an adatom, a finer k-mesh than the energies' moved an energy of adsorption by up to 0.02 eV (1.0%), a wider cell (where the site was the same) by 0.05 eV (2.3%), and more held layers by 0.06 eV (2.9%), where the percentages are of those energies' mean size.", "method": "Plane-wave PAW DFT in our DFT code. rev-vdW-DF2 made the structures and vibrations, from starts that learned potentials proposed, and r²SCAN+rVV10, optB88-vdW and RPBE are single points on those structures. optB88-vdW is close kin to rev-vdW-DF2, so their agreement shows little. RPBE has no dispersion, so it binds large fragments too weakly, to the slab and to each other. A star marks what is adsorbed. Energies are electronic, with no zero-point energy unless they say so. PET-MAD ran with D3 dispersion. The slab is Ir150, with its lowest 100 atoms held, in a cell of 1.61 nm² by 32.5 Å, with a dipole correction. Its k-mesh is 2×2 shifted for structures and 3×3 shifted for energies, which are extrapolated from a Gaussian smearing of 0.2 eV. Each energy had a search for lower electronic states. rev-vdW-DF2's also tested for a magnet, and the other methods have spin only where it found one. In a bond or a structure the slab's atoms are marked (s) and the layer's (l), and z is from the slab's highest atom under the layer alone. Atoms count as bonded within 1.22 times the sum of their covalent radii plus 0.1 Å, and hollows of different stacking aren't told apart. Wavenumbers are with the slab held still, so by the reduced mass the stretch of a bond to one of its atoms is too low, by up to about half where that atom is much the lighter. The layer is held still too, so the stretch of a heavy atom's bond to one of its light atoms can be several times too low. The layer's copies are spectators, and whatever the equation names is added to them. Every structure has that same count, which stay whole on the slab but are arranged anew, and its energy is taken against the layer alone, as its own search arranged it, which needn't be the lowest way. What is added can squeeze the spectators into the rest of a small cell, which can cost more than on a wide face at this coverage. Only a metal atom that is added, bare or in a complex, may bond to spectators, and not if one of its ligands is their like. Any other bond to one counts as another species, and so as another step. Whether such a layer would form, or last at a process's temperature, isn't tested here. Each reactant and product is at its lowest found, in a cell of its own with the whole layer. But Ir(Me-amd)(CO)2* was sought by landing the free molecule, so a lower form may lie behind a barrier. A path may pass through such a form, and the values still count from the given one.", "the_layer_alone_in_rev-vdW-DF2": {"copies_by_their_bonds": {"C to 2 Ir; N to 1 Ir": 10}}, "search": "The learned potential PET-MAD began 18 scans and 40 guesses with the bonds half made, tried tops in 64 further arrangements of the spectators, and refined the lowest. DFT tried 2 of its lowest paths, and a lower one may exist. Moves between sites, of the spectators too, are taken to be faster than the step.", "known_errors": ["Against 15 barriers of small molecules on Ru, Rh, Ir and NiAl, derived from measurements (three are those of functionals that match molecular beams, one of them RPBE), the mean absolute error was 0.41 eV (46% of the mean size) in rev-vdW-DF2, 0.50 (55%) in r²SCAN+rVV10, 0.35 (39%) in optB88-vdW and 0.16 (18%) in RPBE. On average rev-vdW-DF2 put the 7 from the gas 0.56 eV (77%) too low, the 5 splittings on the surface 0.29 eV (31%) too low and the 3 recombinations 0.28 eV (22%) too high. In rev-vdW-DF2, 29 differences between them of over 0.2 eV (0.87 on average) were 58% off, and 86% had the right sign. So rev-vdW-DF2 missed our pass mark (0.2 eV and 25%, with differences under 50% off and 85% right in sign). RPBE met it. Trends between faces are barely tested. No measured case had a halogen, a precursor or a large ligand, or was on Mo or a silicide.", "In all 26 whole reactions that were checked against tabulated enthalpies (of metal halides, carbonyls and RuO₄), all four methods put the way from the gaseous precursor to the film too far uphill, by a mean 1.6 to 1.9 eV a molecule (47% to 57% of the mean size). Their spread doesn't show this error, and how it's shared among the steps is unknown.", "That check is of clean faces. Among spectators only two values were checked, water's binding among O on Ru and CO's barrier to burning among O on Rh (with 0.44 of a layer, against the measured 0.5), and the mean absolute error was 0.18 eV (20% of the mean size) in rev-vdW-DF2, 0.33 (37%) in r²SCAN+rVV10, 0.18 (21%) in optB88-vdW and 0.27 (30%) in RPBE. These are too few for a pass.", "A lower arrangement may exist. A fragment that is no step's reactant has seldom had such a start.", "Of 161 random states and tops on covered faces, a search twice as long from another seed found one lower by over 0.1 eV for 29 (18%), by 1.12 eV at most, and only a higher one for 25. It found one for 1 of the 2 that had none.", "In 14 random cases with no spin in the narrower cells, VASP's r²SCAN+rVV10 gave the saddles' heights over their two ends within 0.008 eV of this program's on average (1.0% of their mean size), and 0.04 eV at worst."], "outcome": "The top is a saddle that was converged on DFT's forces, with a negative curvature along its mode. DFT relaxations from its two sides gave the structures before and after it. Those could stop at 0.05 eV/Å, so either may be a shelf and no true minimum.", "top_above_the_reactants_eV": {"covered": {"rev-vdW-DF2": 0.89, "r²SCAN+rVV10": 0.92, "optB88-vdW": 0.92, "RPBE": 1.2, "range": "0.31 eV, 32% of their mean size (0.03 eV without RPBE)"}, "clean": {"rev-vdW-DF2": 0.47, "r²SCAN+rVV10": 0.4, "optB88-vdW": 0.52, "RPBE": 1.27}}, "top_above_the_free_molecule_eV": {"covered": {"rev-vdW-DF2": -2.84, "r²SCAN+rVV10": -2.78, "optB88-vdW": -3.27, "RPBE": -1.81, "range": "1.46 eV, 55% of their mean size (0.49 eV without RPBE)", "signs": "agree"}, "clean": {"rev-vdW-DF2": -2.92, "r²SCAN+rVV10": -3.56, "optB88-vdW": -2.84, "RPBE": -0.19}}, "top_above_the_products_eV": {"covered": {"rev-vdW-DF2": -0.06, "r²SCAN+rVV10": 0.16, "optB88-vdW": -0.11, "RPBE": -1.58, "range": "1.74 eV, 364% of their mean size (0.27 eV without RPBE)"}, "clean": {"rev-vdW-DF2": 0.82, "r²SCAN+rVV10": 0.89, "optB88-vdW": 0.72, "RPBE": 0.88}}, "reaction_energy_eV": {"covered": {"rev-vdW-DF2": 0.96, "r²SCAN+rVV10": 0.75, "optB88-vdW": 1.03, "RPBE": 2.78, "range": "2.03 eV, 147% of their mean size (0.28 eV without RPBE)", "signs": "agree"}, "clean": {"rev-vdW-DF2": -0.35, "r²SCAN+rVV10": -0.49, "optB88-vdW": -0.21, "RPBE": 0.4}}, "rise_of_the_top_from_the_clean_face_eV": {"rev-vdW-DF2": 0.08, "r²SCAN+rVV10": 0.78, "optB88-vdW": -0.43, "RPBE": -1.62, "range": "2.40 eV, 330% of their mean size (1.21 eV without RPBE)", "signs": "differ"}, "rates": {"about": "By transition-state theory, at kT/h over the highest in free energy of the top and the two sides, with no tunnelling, diffusion or count of equivalent paths. Where two fragments meet, a constant is per site, and is to be multiplied by both coverages. The adsorbate's atoms vibrate harmonically on a rigid slab, with imaginary modes and those under 50 cm⁻¹ raised to that, which understates the entropy of what is loosely bound. They leave out the layer's own vibrations and the entropy of its arrangements.", "°C": [200, 300, 400], "forward": {"rev-vdW-DF2_zero_point_change_to_the_top_eV": -0.16, "rev-vdW-DF2_prefactor_over_the_top_at_300_°C_per_s": "1.0e+12", "log10_rate_constant_per_s": {"rev-vdW-DF2": [1.7, 3.3, 4.4], "r²SCAN+rVV10": [3.8, 5.1, 6.0], "optB88-vdW": [0.9, 2.6, 3.9], "RPBE": [-17.8, -12.8, -9.2], "range": [21.6, 17.9, 15.2], "range_without_RPBE": [2.9, 2.5, 2.1]}}, "backward": "In every method its free energy only falls, so it's at the theory's ceiling of kT/h, about 1e13 per s.", "from_the_gas": {"about": "Of an ideal gas that is trapped at every collision, and then either leaves or takes this step, on 15 sites a nm². It assumes a free way to where the path begins, which may be a ready hole in the layer, so the real chance may be orders of magnitude lower.", "collisions_per_site_and_s_at_10_Pa": [4400.0, 4000.0, 3700.0], "log10_chance_per_collision_if_the_way_in_is_free": {"rev-vdW-DF2": [0.0, 0.0, 0.0], "r²SCAN+rVV10": [0.0, 0.0, 0.0], "optB88-vdW": [0.0, 0.0, 0.0], "RPBE": [-7.2, -7.5, -7.7], "range": [7.2, 7.5, 7.7], "range_without_RPBE": [0.0, 0.0, 0.0]}}}, "in_rev-vdW-DF2": {"apart": {"Ir(Me-amd)(CO)2*": "it lies clear of the slab; Ir to a spectator's N (×2)", "Ir(CH3NC(CH3)NCH2)(CO)2*": "Ir to 1 Ir; C to 1 Ir; N to 1 Ir (×2); Ir to a spectator's N", "H*": "H to 1 Ir"}, "along_the_path": {"before": {"eV_against_the_top_on_the_structures_mesh": -0.72, "parting_C13–H16_Å": 1.11, "bonded": "it lies clear of the slab; Ir to a spectator's N (×2)"}, "top": {"eV_against_the_top_on_the_structures_mesh": 0.0, "parting_C13–H16_Å": 1.76, "bonded": "H to 1 Ir; Ir to a spectator's N (×2)"}, "after": {"eV_against_the_top_on_the_structures_mesh": -0.06, "parting_C13–H16_Å": 2.56, "bonded": "H to 1 Ir; Ir to a spectator's N (×2)"}}, "at_the_top": {"bonds_to_the_slab_Å": {"H16–Ir(s)": [1.69]}, "own_bonds_Å": {"Ir1–N6": 2.06, "C2–N6": 1.45, "N6–C7": 1.31, "C7–C8": 1.47, "Ir1–N12": 2.1, "C7–N12": 1.39, "N12–C13": 1.32, "Ir1–C17": 1.91, "C17–O18": 1.14, "Ir1–C19": 1.91, "C19–O20": 1.14}, "bader_charge_e": 1.76, "bader_charges_e": {"Ir1": 1.39, "C2": 0.36, "N6": -1.11, "C7": 0.98, "C8": -0.01, "N12": -1.16, "C13": 0.51, "C17": 1.08, "O18": -1.03, "C19": 1.07, "O20": -1.04}, "work_function_eV": {"the_layer_alone": 7.04, "with_it": 4.76}, "wavenumbers_cm-1": "225i 51 61 66 73 82 88 111 130 132 136 152 164 240 266 290 332 354 372 391 447 465 476 508 532 548 557 592 612 643 768 806 906 952 1007 1089 1116 1135 1174 1299 1343 1361 1391 1410 1426 1431 1444 1457 1568 1603 2085 2127 2887 2905 2940 2988 3008 3039 3045 3100", "to_the_nearest_spectators_Å": ["Ir1–N(l) 2.02", "Ir1–N(l) 2.03", "H15–N(l) 1.95"], "structure_Å": "Ir1 0.00 0.00 4.38; C2 -2.13 1.46 6.30; H3 -3.15 1.30 6.68; H4 -1.43 1.58 7.13; H5 -2.13 2.38 5.69; N6 -1.72 0.35 5.47; C7 -2.49 -0.53 4.88; C8 -3.94 -0.76 5.07; H9 -4.23 -1.77 4.76; H10 -4.49 -0.05 4.43; H11 -4.23 -0.59 6.12; N12 -1.67 -1.21 3.99; C13 -2.04 -2.11 3.11; H14 -1.23 -2.61 2.57; H15 -3.02 -2.61 3.21; H16 -2.73 -1.43 1.63; C17 1.21 1.39 4.90; O18 1.89 2.25 5.21; C19 0.73 -1.28 5.60; O20 1.15 -2.06 6.31; Ir(s) -3.09 -1.32 -0.01; N(l) -0.90 1.20 3.02; N(l) 1.33 -0.58 2.96; N(l) -4.69 -3.61 3.16"}}, "notes": ["Ir(Me-amd)(CO)2* is bound differently on the clean face (Ir to 3 Ir; C to 1 Ir (×2)), so the two faces' values are of unlike states.", "Ir(CH3NC(CH3)NCH2)(CO)2* is bound differently on the clean face (Ir to 3 Ir; C to 1 Ir (×2); N to 2 Ir; N to 1 Ir), so the two faces' values are of unlike states.", "Some of the clean face's values are from a cell of another width.", "The two faces' tops are bound in unlike ways, so their difference includes a change of path.", "Where a top lies below the reactants or the products, the barrier is only the rise to the higher of those."], "run_times": ["a search for a fragment's layers with the learned potential PET-MAD (208 atoms): 9,002 s on 16 vCPUs (Intel Xeon).", "anneals by molecular dynamics, and relaxations with a learned potential, and not DFT (170 atoms): 122 s on one shared H100.", "relaxations with a learned potential, and not DFT (170 atoms): 2 s on one shared H100.", "rev-vdW-DF2 relaxation of a slab in our DFT code, 5 runs (170 atoms): 322 to 796 s each on 16 vCPUs (Intel Xeon).", "a run of our DFT code that needed more memory, 3 runs (170 to 190 atoms): 296 to 349 s each on 16 vCPUs (AMD EPYC, Intel Xeon).", "rev-vdW-DF2 single point on a slab in our DFT code, with a search for lower electronic states, 3 runs (170 to 190 atoms): 1,308 to 2,747 s each on 32 vCPUs (Intel Xeon).", "a search for a fragment's poses with the learned potential PET-MAD (170 atoms): 3,272 s on 16 vCPUs (AMD EPYC).", "a search for a step's saddles with the learned potential PET-MAD, 2 runs (170 to 190 atoms): 2,171 to 3,890 s each on 16 vCPUs (Intel Xeon).", "a search for a fragment's poses among spectators with the learned potential PET-MAD (190 atoms): 3,400 s on 16 vCPUs (Intel Xeon).", "rev-vdW-DF2 search for a saddle and its ends in our DFT code, with the learned potential PET-MAD choosing the steps (190 atoms): 5,326 s on 16 vCPUs (Intel Xeon).", "r²SCAN+rVV10 single point on a slab in our DFT code, with a search for lower electronic states, 2 runs (170 to 190 atoms): 984 to 3,602 s each on 16 vCPUs (Intel Xeon).", "optB88-vdW single point on a slab in our DFT code, with a search for lower electronic states, 2 runs (170 to 190 atoms): 276 to 515 s each on 16 vCPUs (AMD EPYC, Intel Xeon).", "RPBE single point on a slab in our DFT code, with a search for lower electronic states, 2 runs (170 to 190 atoms): 292 to 586 s each on 16 vCPUs (AMD EPYC, Intel Xeon).", "rev-vdW-DF2 single point on a slab in our DFT code, with a search for lower electronic states (170 atoms): 99 s on 16 vCPUs (AMD EPYC).", "rev-vdW-DF2 force constants of an adsorbate by finite differences in our DFT code, 4 runs (190 atoms): 2,434 to 4,015 s each on 16 vCPUs (AMD EPYC, Intel Xeon)."]}